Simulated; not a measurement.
{"formula": "SiSeS", "space_group": "Cmmm", "property": "point defect", "of": {"defect": "P on Si's site"}, "method": {"name": "HSE06 supercell at one k-point, with the atoms held where r²SCAN+rVV10 left them after a search in PBEsol, and corrected for its size", "program": "VASP 6.6.1, with our DFT code for the band gap and the permittivities, and pydefect 0.10.1 for the correction"}, "notes": ["Charges from +1 to −1 were calculated, in a supercell of 48 atoms whose images lie 11.0 Å apart. There, at one mean-value k-point, away from Γ, VASP relaxed eleven defect structures with PBEsol, and then, with r²SCAN+rVV10, the best at each charge that the defect held. A relaxation stops, often at its first step in the second functional, once it is predicted to gain under 4 meV more in the first or 8 meV in the second, and that gain is counted. One that runs out of steps may have up to 50 meV left. The size correction (after Kumagai and Oba) uses a static permittivity of 3.8 to 8.2 by axis.", "Only the nearest neighbours are listed, so longer bonds may be left out.", "The remaining notes are on the crystal's structure and ground state.", "The gap in r²SCAN+rVV10 is typically 20 to 30% too narrow, by our tests."], "caution": "Some of these results are doubtful; see the notes after them.", "structure": {"cell": {"a": 9.968, "b": 8.499, "c": 3.508}, "sites": [["Si", "4g", 0.139, 0, 0], ["Se", "4h", 0.2869, 0, 0.5], ["S", "4i", 0, 0.1907, 0]], "relaxed_in": "r²SCAN+rVV10", "starting_structure": "a calculated one from the Alexandria database"}, "values": {"host_band_gap_eV": 3.04, "stable_charges": [1, 0, -1], "transition_levels": [{"charges": "+1/0", "above_valence_band_eV": 1.71, "below_conduction_band_eV": 1.33}, {"charges": "0/-1", "above_valence_band_eV": 1.89, "below_conduction_band_eV": 1.15}]}, "ground_state": {"method": "r²SCAN+rVV10", "program": "our DFT code", "energy_above_hull_meV_per_atom": 16, "magnetic_order": "none"}, "notes_on_the_results": {"notes": ["VASP then ran HSE06 on three of the defect's structures and on the perfect cell, with the atoms held. Those are the states that were stable in r²SCAN or might become so, and the hybrid hasn't tested any other charge. The valence-band top is the perfect cell's highest level, moved by r²SCAN's step from its k-point to the true top, and the gap of 3.0 eV is HSE06's by our DFT code.", "As the Fermi level rises through the gap, the defect's charge goes from +1 to 0, then −1. (+1/0) lies 1.71 eV above the valence-band top and 1.33 eV below the conduction-band bottom. (0/−1) lies 1.89 eV above the valence-band top and 1.15 eV below the conduction-band bottom.", "Counting from the valence-band top, the study from r²SCAN+rVV10's energies, in the same gap, has (+1/0) at 1.56 eV; (0/−1) at 1.84 eV.", "At a charge of +1, it has 2 S at 2.06 Å and 2 Se at 2.23 Å, where Si had 2 S at 2.13 Å and 2 Se at 2.29 Å. At a charge of 0, with one unpaired electron and 78% of the atoms' spin on one Se, one P and one S, it has 2 S at 2.09 to 2.19 Å and 2 Se at 2.31 to 2.51 Å, where Si had 2 S at 2.13 Å and 2 Se at 2.29 Å, and lies 0.4 Å off the site. At a charge of −1, it has 2 S at 2.13 to 2.30 Å and 1 Se at 2.39 Å, where Si had 2 S at 2.13 Å and 2 Se at 2.29 Å (of which 1 Se is now 2.76 Å away), and lies 0.8 Å off the site.", "The charge 0 is stable by only 0.09 eV, which is within this method's error, so it may not be stable at all. HSE06 often makes so wide a gap too narrow, by a few tenths of an eV or, in the widest, by over 2 eV, so levels may lie further from one edge or both than is given, and one just inside the true gap may be missed."], "on_the_method": {"known_error": "Twenty donors' levels were 0.13 eV from measured ones on average, but the eight deeper than 0.1 eV were 0.3 off and the worst 1.2."}}, "run_times": {"this_property": ["Our DFT code, r²SCAN single point, 2 runs (6 atoms): 6 s (64 k-points) and 10 s (288 k-points) on 4 vCPUs (AMD EPYC).", "Our DFT code, r²SCAN single point with band energies, 2 runs (6 atoms, 64 k-points): 6 s (bands at 11 k-points) and 10 s (bands at 95 k-points) on 4 vCPUs (AMD EPYC).", "Our DFT code, HSE06 single point with band energies (6 atoms, 64 k-points, bands at 2 k-points): 22 s on 16 vCPUs (Intel Xeon).", "Our DFT code, r²SCAN single point with band energies (6 atoms, 128 k-points, bands at 4 k-points): 6 s on 4 vCPUs (Intel Xeon).", "Our DFT code, r²SCAN DFPT Γ-point phonons, permittivity and Born charges with their ground state (6 atoms, 96 k-points, 324-point k-mesh for the density and further k-points of its own for the field's response): 41 s on 16 vCPUs (Intel Xeon).", "pydefect, finite-size charge corrections, 12 runs: 2 s each on 4 vCPUs (AMD EPYC), summing to 24 s.", "Its runs, timed or not, include those on the perfect crystal, and the semilocal search for the defect's structures."]}}